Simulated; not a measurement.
{"formula": "VCr4Al", "space_group": "F-43m", "property": "optical response and colour of a metal", "method": {"name": "r²SCAN", "program": "dft", "known_error": "In our tests on 21 metals, its reflectance near 633 nm missed the measured one by 4 percentage points in the median, but by 19 to 28 in copper, TiN and AuAl₂, and in an earlier test by 38 in VN."}, "notes": ["The spectrum is that of independent particles, without local fields or spin–orbit coupling. The free electrons' damping isn't calculated, but taken as 0.1 eV. The transitions between bands are smeared by 0.1 eV, and their lifetimes, which would smooth peaks and dips, are left out.", "A reflectance is a flat surface's at normal incidence, and the colour is that of its mirror reflection in daylight. They and ε are means over polarisations. The film is free-standing and has that mean ε, and the sunlight is AM1.5G. The sphere is far smaller than the wavelength, and a value for a range is a mean over photon energy. The dip is the lowest clear local minimum from 390 to 750 nm, and its place is only rough.", "The lowest plasmon is taken as the first energy at which ε₁ rises through zero with an ε₂ under 2, or under 5 if that zero is sharp. The strongest peak of energy loss can lie far higher. Over 8 eV ε₁ often grazes zero, so the plasmon can be many eV wide, and another zero could have counted. Its energy hasn't been tested against measurement.", "The remaining notes are on the crystal's structure and ground state.", "r²SCAN puts the magnetic metals Cr, Fe and Co too low in energy beside many of their compounds, so one that has been made can seem unstable, most of all where that element is among its competing phases."], "values": {"unscreened_plasma_energy_of_free_electrons_eV": 4.06, "lowest_plasmon_eV": 20.71, "interband_onset_eV": null, "reflectance_percent": {"450 nm": 65, "550 nm": 68, "633 nm": 65, "650 nm": 66}, "permittivity_at_633_nm": {"ε1": -1.2, "ε2": 41}, "dip_in_reflectance": {"wavelength_nm": 620, "reflectance_percent": 65}, "interband_ε2": {"0.5 eV": 25, "0.75 eV": 48, "1 eV": 53, "1.25 eV": 57, "1.5 eV": 65, "2 eV": 41, "3 eV": 22, "5 eV": 10}, "plasmonic_quality_−ε1/ε2_at_633_nm": 0.03, "colour_CIELAB": {"L*": 85, "a*": -2, "b*": 2, "C*": 3}, "sunlight_absorbed_by_an_opaque_piece_percent": 34, "daylight_through_a_10_nm_film_percent": 9, "absorption_of_a_small_sphere_in_water_um2_per_um3": {"400 to 700 nm": 8.4, "700 to 1350 nm": 2.2}, "mean_interband_ε2_from_800_to_2500_nm": 53}, "structure": {"cell": {"a": 6.675}, "sites": [["V", "4a", 0, 0, 0], ["Cr", "16e", 0.6243, 0.6243, 0.6243], ["Al", "4c", 0.25, 0.25, 0.25]], "relaxed_in": "r²SCAN", "starting_structure": "a calculated one from the Alexandria database"}, "ground_state": {"method": "r²SCAN", "program": "dft", "energy_above_hull_meV_per_atom": 262, "magnetic_order": "none"}, "notes_on_the_results": {"notes": ["The mean ε₁ first rises through zero at 0.44 eV, but with an ε₂ of 34 that is too damped to count as a plasmon. The lowest zero that is sharp, or has little loss, is the plasmon at 20.71 eV.", "Up to 8 eV, the mean ε₂ of the transitions between bands has local peaks of 69 at 1.4 eV and 7.8 at 7.1 eV. It is already over 1 at 0.3 eV, the lowest energy that is looked at, so no onset is given. A clear window, in which it stays under 1 just above the plasmon, is looked for only where the plasmon lies under 5 eV.", "The absorption of a small sphere of it in water has no strong, clear peak between 0.5 and 5 eV, but rises to 47 μm² per μm³ by 5 eV. The sphere's plasmon needs ε₁ near −3.5 and a small ε₂."]}, "run_times": {"this_property": ["r²SCAN single point with independent-particle optics (6 atoms, 9×9×9 k-mesh, 88 bands, k·p interpolation between the k-points): 47 s on 4 vCPUs (Intel Xeon)."]}}